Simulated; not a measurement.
{"material": "amorphous Hf₆₇La₁₈Y₁₅ oxynitride with 24% N", "family": "amorphous high-κ oxides", "design": {"base": "Hf", "second": "Y", "second_percent": 15, "third": "La", "third_percent": 18, "fourth": null, "fourth_percent": 0, "nitrogen": 24}, "nominal_atomic_percent": {"Hf": 25.39, "La": 6.82, "N": 14.9, "O": 47.19, "Y": 5.69}, "method": "The learned potential PET-MAD-S 1.6 cooled 6 melts of about 100 atoms (starting temperature 4300 to 4500 K) at 94 to 98 K/ps, with its pressure corrected to DFT's, to 45% of their starting temperature, and then to 300 K in a few ps. r²SCAN+rVV10 then relaxed each glass's atoms and volume at 0 K. Springs kept the hot anions from pairing. So fast a quench leaves more disorder than a real glass has, and the composition may really crystallise or unmix. VASP then calculated the cells in r²SCAN+rVV10 at one k-point, without spin. A cell counts as relaxed if no force is over 0.15 eV/Å. A learned potential proposes how the ions follow a strain or a field, and directions in which it slides are pinned. That can leave one cell's modulus a fifth too high. The moduli are Voigt's averages, an upper bound. Neighbours are counted within 1.32 times the cation's usual distance to its three nearest anions, and their means are over the cations. The mean bond length averages each kind of bond's median. The formation energy is from the elements' crystals and molecules, whose runs had their own cutoff and k-meshes, with no correction. The electrons' responses are plain r²SCAN's. The spectrum is of independent electrons on a finer mesh, with the empty bands raised by HSE06's shift. Tauc's line is fitted where α is 30,000 to 200,000 per cm, and no gap is given where it ends well below the cells' lowest transitions. The index is at 633 nm, from ε∞ in a finite field, with that spectrum's dispersion.", "check_against_measurements": {"summary": "Against measurements on dense films and bulk glasses of oxides and oxynitrides, this method's mean error, and its root-mean-square error in a change, were: density 1% low and 5% (45 cases); Young's modulus 18% low and 21% (29 cases); index 1% high and 3% (34 cases); dielectric constant κ 3% low and 37% (76 cases); Tauc gap 13% low and 23% (31 cases, and 1 with no value). Over amorphous materials of all sorts, they were 1% high and 2% for 50 bond lengths, and 1% high and 13% for 53 coordination numbers. No formation energy or thermal conductivity was compared.", "properties": {"density": {"bar": "met", "least_change_taken_as_resolved": "12%"}, "Young's modulus": {"bar": "missed, with an error in a change of 21% (23% among films), against a bar of 11% and 64% for predicting no change", "least_change_taken_as_resolved": "26%"}, "refractive index": {"bar": "missed, with an error in a change of 4.1% among films, against a bar of 3.5% and 19% for predicting no change", "least_change_taken_as_resolved": "7%"}, "dielectric constant κ": {"bar": "missed, with an error in a change of 37% (45% among films), against a bar of 15% and 90% for predicting no change", "least_change_taken_as_resolved": "57%"}, "Tauc gap": {"bar": "missed, with an error in a change of 23%, against a bar of 9% and 39% for predicting no change", "least_change_taken_as_resolved": "26%"}, "mean bond length": {"bar": "missed, with an error in a change of 2.7% among films, against a bar of 2% and 22% for predicting no change", "least_change_taken_as_resolved": "4%"}, "mean coordination number": {"bar": "missed, with an error in a change of 13% (15% among films), against a bar of 10% and 69% for predicting no change", "least_change_taken_as_resolved": "17%"}}}, "density_g_per_cm3": {"mean": 8.247, "standard_error": 0.021, "cells": 6}, "youngs_modulus_gpa": {"mean": 132.327, "standard_error": 3.51, "cells": 6}, "refractive_index": {"mean": 2.224, "standard_error": 0.002, "cells": 4}, "static_dielectric_constant": {"mean": 21.636, "standard_error": 0.311, "cells": 4}, "tauc_gap_ev": {"mean": 3.796, "standard_error": 0.073, "cells": 4}, "mean_coordination": {"mean": 6.084, "standard_error": 0.035, "cells": 6}, "mean_bond_length_angstrom": {"mean": 2.223, "standard_error": 0.003, "cells": 6}, "formation_energy_ev_per_atom": {"mean": -3.237, "standard_error": 0.006, "cells": 6}, "reuss_lower_bound_on_youngs_modulus_gpa": 121.448, "neighbours": {"Hf": {"N": {"number": 1.796, "median_distance_angstrom": 2.121}, "O": {"number": 4.039, "median_distance_angstrom": 2.102}}, "La": {"N": {"number": 1.22, "median_distance_angstrom": 2.555}, "O": {"number": 5.561, "median_distance_angstrom": 2.494}}, "N": {"Hf": {"number": 3.067, "median_distance_angstrom": 2.121}, "La": {"number": 0.562, "median_distance_angstrom": 2.555}, "Y": {"number": 0.494, "median_distance_angstrom": 2.405}}, "O": {"Hf": {"number": 2.17, "median_distance_angstrom": 2.102}, "La": {"number": 0.806, "median_distance_angstrom": 2.494}, "Y": {"number": 0.608, "median_distance_angstrom": 2.313}}, "Y": {"N": {"number": 1.294, "median_distance_angstrom": 2.405}, "O": {"number": 5.059, "median_distance_angstrom": 2.313}}}, "spectrum": {"note": "Near and below the gap it includes the defect states that so fast a quench leaves.", "photon_energy_ev": [2.8, 3.3, 3.8, 4.3, 4.8, 5.3, 5.8, 6.3, 6.8], "epsilon_2": [0.0, 0.0, 0.133, 0.417, 1.342, 2.401, 3.169, 3.921, 4.556]}, "notes_on_the_results": {"remarks": ["HSE06's highest filled and lowest empty levels at Γ, which may be a defect's, lie 3.68, 3.69, 3.78, 3.59 eV apart in the cells. It puts the six levels on each side of the gap 0.85 eV further apart, on average, than r²SCAN does.", "Tauc's line is fitted to the cells' mean r²SCAN spectrum of independent electrons, raised by that much, where α is 30,000 to 200,000 cm⁻¹. α first reaches 10,000 cm⁻¹ at 3.80 eV and 100,000 cm⁻¹ at 4.70 eV.", "The cells' own indices are 2.220, 2.225, 2.224, 2.229, and those cells' mean density is 8.240 g/cm³."]}, "run_times": ["melt and quench on the learned potential PET-MAD-S 1.6 (with VASP's single points, to correct its pressure), 6 runs (98 to 103 atoms): 7,326 to 11,008 s each on 4 vCPUs (AMD EPYC).", "r²SCAN+rVV10 relaxation in VASP, 6 runs (98 to 103 atoms): 544 to 2,136 s each on 16 vCPUs (AMD EPYC, Intel Xeon).", "r²SCAN response to a field in VASP, 4 runs (98 to 103 atoms): 3,270 to 4,298 s each on 16 vCPUs (AMD EPYC).", "r²SCAN+rVV10 force constants in VASP, 4 runs (98 to 103 atoms): 764 to 1,882 s each on 16 vCPUs (AMD EPYC, Intel Xeon).", "r²SCAN+rVV10 elastic constants in VASP, 6 runs (98 to 103 atoms): 1,456 to 5,692 s each on 16 vCPUs (AMD EPYC, Intel Xeon).", "HSE06 levels in VASP, 4 runs (98 to 103 atoms): 325 to 595 s each on 16 vCPUs (Intel Xeon).", "r²SCAN optical spectrum in VASP, 4 runs (98 to 103 atoms): 781 to 1,309 s each on 16 vCPUs (AMD EPYC, Intel Xeon)."]}